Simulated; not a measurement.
{"formula": "NbTe2", "space_group": "Fmm2", "property": "orbital make-up of the electronic states", "method": {"name": "r²SCAN+rVV10, with Löwdin's projections of the states", "program": "our DFT code", "known_error": "In our tests on 61 crystals, our DFT code and VASP agreed within 0.05 eV on a centre and 1 point on a share nine times in ten, but another choice of orbitals often changes a share by 10 to 60% of itself, and typically moves a centre by 0.1 eV, or by 0.3 for an early metal's d and 0.7 for a metal's p."}, "notes": ["Our DFT code projects the states on free atoms' orbitals, made orthogonal by Löwdin's method, and our own script averages over energy, so counts and shares are approximate.", "A shell's centre is the mean energy of the middle 80% of its filled states, over all its element's atoms, and its marks are the means around their 10% and 90% points. Its count includes its share of the bonds, so a formally empty shell has one too.", "Energies are from the Fermi level, and states are counted down to −17 eV. A shell may have gaps between its marks, so its centre is a mean and needn't be a level. Weight in a distant band can pull a mark far out, and the centre too.", "Densities of states are of both spins, and are converged to about 5%, except beside narrow peaks and in dips. Those at the Fermi level are averaged over about 0.1 eV, so beside a steep edge they take in its tail.", "The rest of the states lies in shells that aren't named, such as most elements' outer s, or in no orbital, as between the atoms. Most metals' empty p shells aren't projected on, so their neighbours' counts and shares take in part of that weight.", "These states are calculated without spin–orbit coupling, which would split Te 5p.", "The remaining notes are on the crystal's structure and ground state.", "r²SCAN+rVV10 can give a metal moments that are too large, or that the real one lacks, and can choose the wrong order."], "caution": "The crystal's structure or ground state is in some doubt; see the notes after the results.", "structure": {"cell": {"a": 3.721, "b": 14.172, "c": 6.39}, "sites": [["Nb", "4a", 0, 0, 0], ["Te", "8c", 0, 0.1285, 0.3344]], "relaxed_in": "r²SCAN+rVV10", "starting_structure": "a calculated one from the Alexandria database"}, "values": {"filled_shells": {"Nb 4d": {"electrons_per_atom": 4.3, "centre_eV": -2.35, "lower_mark_eV": null, "upper_mark_eV": -0.6}, "Te 5s": {"electrons_per_atom": 1.8, "centre_eV": -11.13, "lower_mark_eV": -12.0, "upper_mark_eV": -7.5}, "Te 5p": {"electrons_per_atom": 4.2, "centre_eV": -2.76, "lower_mark_eV": -4.7, "upper_mark_eV": -1.0}}, "states_at_the_fermi_level_per_eV_per_atom": 0.38, "mean_states_per_eV_per_atom_in_ranges_from_the_fermi_level": {"−1.5 to 0 eV": 0.79, "−0.3 to 0 eV": 0.29, "0 to 0.3 eV": 0.55, "0 to 1.5 eV": 0.3}, "shares_at_the_fermi_level_percent": {"Nb 4d": 64, "Te 5p": 29, "Te 5s": 2, "the rest": 5}, "states_at_the_fermi_level_per_eV_per_atom_of_its_element": {"Nb 4d": 0.74, "Te 5s": 0.009, "Te 5p": 0.17}}, "ground_state": {"method": "r²SCAN+rVV10", "program": "our DFT code", "energy_above_hull_meV_per_atom": 11, "magnetic_order": "ferromagnetic", "kind_of_order_is_decided_in_this_method": false}, "notes_on_the_results": {"notes": ["Part of Nb 4d lies far down, among the s bands, which pull its lower mark down to −6.6 eV, so that isn't given as a value.", "Within 1.5 eV of the Fermi level the density of states, per eV and atom and averaged over about 0.1 eV, is highest (1.34) at the lower end of that range. Within 1.5 eV of the Fermi level it is lowest (0.054) at +0.95 eV.", "The remaining notes are on the crystal's structure and ground state.", "The crystal lies 11 meV per atom above another structure of this formula, a measured one (COD 2310357) in space group C2/m.", "The magnetic order is undecided, since the lowest states are too close to rank with confidence."]}, "run_times": {"this_property": ["Our DFT code, r²SCAN+rVV10 single point with density of states (3 atoms, 11×11×11 k-mesh, 21×21×21 k-mesh for the density of states, spin-polarised): 99 s on 16 vCPUs (Intel Xeon)."]}}